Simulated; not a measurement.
{"formula": "Li3BiMg2O6", "space_group": "C2/m", "property": "electric field gradients and quadrupole couplings", "method": {"name": "r²SCAN", "program": "dft", "known_error": "In our tests on 74 crystals, 83 quadrupole couplings of various elements lay typically 10% from the measured ones, and within 25% four times in five, though small ones can be far off."}, "notes": ["The gradients are for atoms at rest. Vzz is the tensor's principal value of largest size. A coupling is the size of eQVzz/h, for the isotope's tabulated quadrupole moment Q (Stone, IAEA, INDC(NDS)-0833, 2021, and for Bi arXiv:2503.19488). A site's number counts its element's sites in the structure's order. The gradients are calculated with harder PAW data than usual, which can change the gradients at elements other than Bi by about a tenth.", "Spin–orbit coupling is left out, which can move the gradients at and beside Bi. In our tests it moved some heavy elements' by next to nothing, and Bi's in Bi₂Se₃ by over half.", "The remaining notes are on the crystal's structure and ground state.", "The gap in r²SCAN is typically 20 to 30% too narrow, by our tests."], "caution": "Some of these results are doubtful; see the notes after them.", "values": {"sites": {"Li1": {"Vzz_1e21_V_per_m2": -0.056, "asymmetry": 0.85, "isotope": "7Li", "quadrupole_coupling_size_MHz": 0.054, "highest_NQR_line_MHz": 0.03}, "Li2": {"Vzz_1e21_V_per_m2": -0.05, "asymmetry": 0.92, "isotope": "7Li", "quadrupole_coupling_size_MHz": 0.048, "highest_NQR_line_MHz": 0.027}, "Bi": {"Vzz_1e21_V_per_m2": 9.13, "asymmetry": 0.51, "Vzz_axis": "at 66° to its shortest bond (to O)", "isotope": "209Bi", "quadrupole_coupling_size_MHz": 93.2, "highest_NQR_line_MHz": 15.2}, "Mg": {"Vzz_1e21_V_per_m2": 0.38, "asymmetry": 0.14, "isotope": "25Mg", "quadrupole_coupling_size_MHz": 1.81, "highest_NQR_line_MHz": 0.542}, "O1": {"Vzz_1e21_V_per_m2": 8.88, "asymmetry": 0.11, "isotope": "17O", "quadrupole_coupling_size_MHz": 5.5, "highest_NQR_line_MHz": 1.65}, "O2": {"Vzz_1e21_V_per_m2": 8.3, "asymmetry": 0.1, "isotope": "17O", "quadrupole_coupling_size_MHz": 5.14, "highest_NQR_line_MHz": 1.54}}}, "structure": {"cell": {"a": 5.286, "b": 9.17, "c": 5.218, "beta": 109.47}, "sites": [["Li", "2a", 0, 0, 0], ["Li", "4g", 0, 0.3242, 0], ["Bi", "2d", 0, 0.5, 0.5], ["Mg", "4h", 0, 0.1664, 0.5], ["O", "4i", 0.2444, 0, 0.7321], ["O", "8j", 0.2433, 0.3336, 0.7347]], "relaxed_in": "r²SCAN", "starting_structure": "a calculated one from the Open Quantum Materials Database"}, "ground_state": {"method": "r²SCAN", "program": "dft", "energy_above_hull_meV_per_atom": 0, "magnetic_order": "none"}, "notes_on_the_results": {"notes": ["By Löwdin's projections, Bi's p orbital along the axis of Vzz holds 0.60 electrons, and the two across it 0.62 each on average. These counts move charge from anions to cations, so they compare only between sites with like neighbours, and to about 0.03 electron. In our tests an imbalance of under 0.2 electron followed the gradient poorly.", "Where the asymmetry is near 1, Vzz's sign and axis say little."]}, "run_times": {"this_property": ["r²SCAN single point with electric field gradients (12 atoms, 288 k-points, 800 eV cutoff): 35 s on 4 vCPUs (Intel Xeon).", "r²SCAN single point (12 atoms, 288 k-points): 25 s on 4 vCPUs (Intel Xeon).", "Together these used 4.0 vCPU-minutes."]}}